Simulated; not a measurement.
{"film": "amorphous In–Ga–Zn oxide (In:Ga:Zn = 1:3:6)", "defect": "one added H", "method": "Plane-wave PAW DFT in VASP 6.6.1, with the potentials In_d, Ga_d_GW, Zn, O and H, at 450 eV, in a periodic amorphous cell of about 72 metal atoms, made self-consistent at the one k-point (¼, ¼, ¼). Each run begins with a rough one in PBEsol, which in a charged cell gives a BRMIX warning, as it starts from neutral atoms. Every run is a single point at a structure that r²SCAN relaxed in our DFT code, in a cell that a learned potential had quenched. A defect's structure is a minimum from a search about one site. It needn't be the lowest there, nor its charge the stable one. The cell has one defect for about 100 O, and a uniform background cancels any charge. Its O are matched to the perfect film's by the least movement, which also names any vacant site, and a distance from the defect is from the nearest of that site and its H. r²SCAN and LAK are meta-GGAs, and HSE06 is a screened hybrid. A shift is a core electron's binding energy, as XPS sees it, less its element's mean in the perfect cell. An initial-state shift has no hole, and is that of the depth of r²SCAN's 1s level, for the metals too. A shift with the hole comes from the cost in total energy of taking an electron from one atom's O 1s, In 3d, Ga 2p or Zn 2p shell and out of the cell, while the valence electrons relax, without spin, and the atoms and the other core electrons are held. That cost less the 1s level's depth is set against its mean over eight O, or two atoms of that metal, drawn at random from the perfect cell, and the difference is added to the initial-state shift. A defect's cell is aligned with the perfect one on the levels of the half of the atoms that lie furthest from the defect. The atoms described are any hydroxyl's O, the nearest metal to any H on metal and, where electrons are trapped, the nearby metal or pair of metals whose spheres gain most s electrons in r²SCAN. Beside an H, those must also match the metals that hold the electrons in our DFT code. If that leaves no O or no metal, the most changed one is added, which is that within 4 Å whose 1s level the defect moves most, up or down. In, Ga and Zn count as bonded to O within 2.65, 2.35 and 2.5 Å, and to H within 2.45, 2.2 and 2.25, and H to O within 1.3.", "film's_making": "The film is modelled by 8 cubic, periodic and stoichiometric cells of 154 atoms, with no surface and no hydrogen of their own. A learned potential cooled each from a melt, at 10 K/ps from 1,900 to 700 K, at no pressure. r²SCAN relaxed the cells to zero pressure, though a cube keeps a shear stress of about 1 GPa, and aged them: it put a vacancy (neutral, and +2) or a proton at each O, or a hydride beside each metal atom, relaxed, undid that and relaxed again, and kept any form that was over 0.04 eV lower with no O–O or metal–metal bond. A wider search can still find lower ones. A sputtered or ALD film isn't made so, and its structure may differ.", "known_errors": "An initial-state shift can have the wrong sign beside a defect: in our first 450 or so defects, r²SCAN's hole added 0.4 to 1.0 eV at a hydroxyl, and took 0.3 to 1.0 eV from a metal with trapped electrons, 0.2 ± 0.1 from a hydride's metal and 0.1 ± 0.2 from an O beside a vacancy. Beside a charged defect that was alone, with no free carriers, the shifts would be roughly 0.2 eV higher for each positive charge and lower for each negative one, which can be 100% of them, and that isn't added. The few drawn atoms leave the zero of the shifts with a hole unsure by about 0.04 eV, or 8% of a shift of 0.5 eV. In five defects' cells, a cutoff of 600 eV or four k-points moved r²SCAN's shifts by at most 0.01 eV, or 2% of their mean size. Between gases, such shifts were within about 5% of those of PySCF with all electrons, though each metal had only two or three gases. No larger cell was tried, and no second code has repeated a film.", "lab_check": "Against hydroxyls' measured O 1s shifts in eight crystalline hydroxides and oxyhydroxides, r²SCAN's were 14% (0.16 eV) off on average, mostly too small, which passes our bar of 25%. LAK's and HSE06's were 12% off. In amorphous InGaZnO₄, ZnGa₂O₄ and ZnAl₂O₄, seven separations of O 1s from a metal's line, less the same in that metal's own oxide, were 92% (0.23 eV) off in r²SCAN, which misses that bar, though the sources themselves scatter by 0.1 to 0.3 eV. The shifts of metal–metal bonds in GaSe and InSe had the right sign and were 33% too small, but are too few for a test. No shift at a vacancy or a hydride was checked.", "series": "XPS shifts: added H atoms in amorphous In–Ga–Zn oxide (In:Ga:Zn = 1:3:6)", "cell": {"name": "cell 8, site 103", "atoms_with_no_defect": "In7 Ga21 Zn42 O84", "side_Å": 12.48, "film's_density_g/cm³": 5.44}, "charge": "−1", "hydrogen_is": "H on metal", "atoms_within_4_Å_of_the_defect_or_described_below,_by_their_numbers_in_this_cell,_xyz_in_Å": "H 154: 0.00 0.00 0.00; Zn 55: -1.52 0.56 -0.41; Ga 26: 1.76 -0.53 -0.53; Zn 41: 0.24 1.56 1.40; O 86: 1.88 0.12 1.23; O 77: 0.75 -1.86 -1.34; Ga 19: -0.76 -2.28 -0.39; O 114: -1.75 1.39 1.34; O 139: -1.22 1.16 -2.14; O 103: -0.14 -2.38 1.32; O 134: -2.42 -1.29 -0.49; O 95: 2.07 1.00 -1.65; Zn 40: 0.93 -1.17 2.47; O 108: 0.53 2.92 -0.02; Zn 45: 0.56 1.07 -3.03; O 152: -0.59 -0.30 3.22; Ga 23: 2.17 2.74 -0.81; Zn 53: -2.46 0.17 2.68; O 89: 3.45 -1.42 -0.68; Ga 12: 3.40 1.07 1.69; O 117: 1.13 2.52 2.84", "about_this_form": ["This form came from a search for H on metal, which usually isn't the lowest at this charge: in r²SCAN a hydroxyl beside a metal–metal bond is often lower."], "atoms": [{"line": "O 1s of atom 86", "is": "the most changed O within 4 Å", "neighbours_(and_how_many_O_each_metal_has)": "Ga at 1.86 Å (4 O), Ga at 1.88 Å (4 O), Zn at 2.02 Å (4 O), Zn at 2.18 Å (4 O); H at 2.25 Å", "from_the_defect_Å": 2.25, "in_the_perfect_film": "Ga at 1.86 Å (4 O), Ga at 1.90 Å (4 O), Zn at 2.05 Å (4 O), Zn at 2.10 Å (4 O)", "moved_from_there_Å": 0.23, "initial-state_shift_in_r²SCAN_eV": 0.63, "of_which_the_change_from_the_perfect_film_eV": -0.52, "shift_with_the_hole_eV": {"r²SCAN": 0.71, "LAK": 0.68, "HSE06": 0.74}}, {"line": "Zn 2p of atom 55", "is": "the nearest metal to an H on metal", "neighbours": "O at 1.86, 1.95 and 2.05 Å; H at 1.67 Å; nearest metal Zn at 2.72 Å", "from_the_defect_Å": 1.67, "in_the_perfect_film": "O at 1.87, 1.91, 2.12 and 2.32 Å; nearest metal Ga at 2.78 Å", "moved_from_there_Å": 0.69, "initial-state_shift_in_r²SCAN_eV": 0.18, "of_which_the_change_from_the_perfect_film_eV": 0.02, "shift_with_the_hole_eV": {"r²SCAN": -0.11, "LAK": -0.13, "HSE06": -0.1}}], "other_atoms_within_4_Å": {"columns": "the atom (and its neighbours), its distance from the defect in Å, its initial-state shift in r²SCAN, and the change in that from the perfect film, in eV", "rows": ["Ga 26 (4 O and 1 H, was 4 O) 1.92 0.40 -0.14", "Zn 41 (4 O and 1 H, was 4 O) 2.11 -0.07 -0.01", "O 77 (Ga2Zn) 2.41 0.05 -0.33", "Ga 19 (4 O) 2.44 0.07 -0.01", "O 114 (Zn4) 2.60 0.00 -0.17", "O 139 (GaZn2) 2.73 -0.47 0.07", "O 103 (Ga2Zn) 2.73 0.01 -0.13", "O 134 (GaZn3) 2.78 0.56 0.16", "O 95 (Ga2Zn2) 2.83 0.69 -0.09", "Zn 40 (4 O) 2.88 -0.17 -0.02", "O 108 (GaZn2) 2.97 -0.39 -0.08", "Zn 45 (4 O) 3.26 -0.24 0.02", "O 152 (GaZn2) 3.28 -0.45 0.04", "Ga 23 (4 O) 3.59 0.31 -0.01", "Zn 53 (4 O) 3.64 -0.02 0.20", "O 89 (Ga2Zn) 3.79 0.10 -0.21", "Ga 12 (4 O) 3.95 0.35 -0.30", "O 117 (Zn4) 3.96 -0.07 -0.09"]}, "initial-state_shifts_in_r²SCAN_of_the_cell's_84_O": {"mean_change_from_the_perfect_film_of_the_11_within_4_Å_eV": -0.12, "greatest_eV": {"here": 0.78, "at_the_same_sites_in_the_perfect_film": 1.15}, "number_over_+0.8_eV": {"here": 0, "at_the_same_sites_in_the_perfect_film": 1}}, "rough_addition_to_the_shifts_beside_the_defect_if_it_were_alone,_with_no_background_or_free_carriers,_as_a_point_charge_in_the_film's_calculated_static_permittivity_eV": -0.23, "mean_seconds_for_one_hole_on_16_vCPUs,_with_the_last_two_starting_from_r²SCAN's_orbitals": {"the start in PBEsol": 158, "r²SCAN": 198, "LAK": 276, "HSE06": 1781}, "run_times": ["r²SCAN ground state, with core levels and field gradients, in VASP, 2 runs (154 to 155 atoms): 494 to 593 s each on 16 vCPUs (AMD EPYC).", "single points with a core hole in r²SCAN, then LAK, then HSE06, in VASP, 2 runs (155 atoms): 2,395 to 2,436 s each on 16 vCPUs (AMD EPYC).", "LAK ground state, with core levels and field gradients, in VASP (155 atoms): 729 s on 16 vCPUs (AMD EPYC).", "HSE06 ground state, with core levels and field gradients, in VASP (155 atoms): 2,315 s on 16 vCPUs (Intel Xeon)."]}